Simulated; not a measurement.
{"material": "amorphous Si₇₂B₂₈ oxide", "family": "silicate glasses and oxynitrides", "design": {"base": "Si", "second": "B", "second_percent": 28, "third": null, "third_percent": 0, "fourth": null, "fourth_percent": 0, "nitrogen": 0}, "nominal_atomic_percent": {"B": 9.79, "O": 65.03, "Si": 25.17}, "method": "One cell of this glass, which learned potentials quenched from the melt and DFT then relaxed. One cell's values scatter about the glass's. Springs kept the hot anions from pairing. So fast a quench leaves more disorder than a real glass has, and the composition may really crystallise or unmix. VASP then calculated the cells in r²SCAN+rVV10 at one k-point, without spin. A learned potential proposes how the ions follow a strain or a field, and directions in which it slides are pinned. That can leave one cell's modulus a fifth too high. The moduli are Voigt's averages, an upper bound. Neighbours are counted within 1.32 times the cation's usual distance to its three nearest anions, and their means are over the cations. The mean bond length averages each kind of bond's median. The formation energy is from the elements' crystals and molecules, with no correction. The electrons' responses are plain r²SCAN's. The spectrum is of independent electrons on a finer mesh, with the empty bands raised by HSE06's shift. Tauc's line is fitted where α is 30,000 to 200,000 per cm, and no gap is given where it ends well below the cells' lowest transitions. The index is at 633 nm, from ε∞ in a finite field, with that spectrum's dispersion.", "check_against_measurements": {"summary": "Against measurements on dense films and bulk glasses of oxides and oxynitrides, this method's mean error, and its root-mean-square error in a change, were: density 1% low and 5% (45 cases); Young's modulus 18% low and 21% (29 cases); index 1% high and 3% (34 cases); dielectric constant κ 3% low and 37% (76 cases); Tauc gap 13% low and 23% (31 cases, and 1 with no value). Over amorphous materials of all sorts, they were 1% high and 2% for 50 bond lengths, and 1% high and 13% for 53 coordination numbers. No formation energy or thermal conductivity was compared.", "properties": {"density": {"bar": "met", "least_change_taken_as_resolved": "12%"}, "Young's modulus": {"bar": "missed, with an error in a change of 21% (23% among films), against a bar of 11% and 64% for predicting no change", "least_change_taken_as_resolved": "26%"}, "refractive index": {"bar": "missed, with an error in a change of 4.1% among films, against a bar of 3.5% and 19% for predicting no change", "least_change_taken_as_resolved": "7%"}, "dielectric constant κ": {"bar": "missed, with an error in a change of 37% (45% among films), against a bar of 15% and 90% for predicting no change", "least_change_taken_as_resolved": "57%"}, "Tauc gap": {"bar": "missed, with an error in a change of 23%, against a bar of 9% and 39% for predicting no change", "least_change_taken_as_resolved": "26%"}, "mean bond length": {"bar": "missed, with an error in a change of 2.7% among films, against a bar of 2% and 22% for predicting no change", "least_change_taken_as_resolved": "4%"}, "mean coordination number": {"bar": "missed, with an error in a change of 13% (15% among films), against a bar of 10% and 69% for predicting no change", "least_change_taken_as_resolved": "17%"}}}, "atoms_in_the_cell": {"B": 10, "O": 67, "Si": 26}, "density_g_per_cm3": 2.215, "youngs_modulus_gpa": 58.533, "mean_coordination": 3.694, "mean_bond_length_angstrom": 1.564, "formation_energy_ev_per_atom": -2.835, "static_dielectric_constant": 3.854, "refractive_index": 1.482, "tauc_gap_ev": 7.9, "bulk_modulus_gpa": 32.088, "shear_modulus_gpa": 24.471, "electronic_dielectric_constant": 2.172, "hse06_gap_between_levels_at_gamma_ev": 7.062, "failures": [], "structure_from_the_learned_potential": {"cubic_cell_side_angstrom": 11.282, "positions_angstrom": {"B": [[8.405, 2.803, 10.249], [0.224, 10.353, 8.991], [4.252, 8.952, 4.23], [10.406, 3.116, 7.019], [0.53, 10.99, 3.843], [4.26, 7.076, 8.821], [1.674, 4.538, 0.424], [1.411, 3.889, 7.898], [8.708, 3.743, 5.274], [4.151, 7.254, 2.394]], "O": [[0.767, 5.269, 1.137], [1.44, 3.187, 0.314], [1.094, 9.799, 3.486], [0.299, 10.038, 0.644], [10.248, 8.796, 4.692], [0.5, 0.043, 5.15], [1.107, 7.338, 3.928], [2.223, 4.136, 6.828], [0.061, 3.713, 7.822], [1.994, 4.978, 4.386], [11.118, 7.635, 10.899], [4.154, 1.039, 3.208], [9.445, 5.505, 1.045], [1.779, 0.746, 1.102], [3.966, 5.75, 8.792], [3.818, 9.219, 5.488], [7.857, 7.872, 5.023], [2.804, 5.074, 11.126], [8.398, 2.467, 4.764], [2.728, 2.95, 2.485], [8.332, 8.421, 9.17], [9.144, 9.236, 0.308], [0.237, 6.099, 6.042], [10.363, 7.879, 7.55], [8.35, 2.637, 0.266], [5.84, 11.175, 1.494], [6.768, 9.733, 10.788], [0.917, 0.237, 8.962], [1.019, 2.654, 4.979], [3.668, 3.019, 4.934], [5.694, 0.855, 10.297], [3.392, 1.178, 9.111], [6.143, 5.963, 4.02], [4.828, 7.625, 9.953], [8.578, 10.78, 4.509], [4.261, 8.075, 1.317], [2.995, 10.286, 7.694], [8.459, 2.994, 9.048], [1.076, 6.705, 8.67], [4.304, 5.901, 2.237], [8.626, 1.268, 2.496], [1.613, 8.264, 6.621], [3.946, 7.762, 3.642], [10.56, 1.773, 6.712], [2.022, 3.884, 9.098], [4.58, 3.415, 9.716], [5.296, 3.544, 2.975], [2.428, 7.917, 10.751], [4.207, 10.015, 10.949], [3.864, 1.953, 0.374], [6.786, 5.126, 1.562], [5.055, 9.853, 3.592], [10.664, 8.174, 2.182], [1.965, 1.293, 6.912], [7.577, 7.198, 0.144], [3.988, 7.847, 7.731], [10.293, 3.291, 1.998], [0.959, 9.225, 9.155], [8.62, 9.59, 6.766], [10.813, 5.341, 3.47], [10.409, 1.102, 0.55], [8.228, 6.89, 2.773], [9.466, 3.872, 6.4], [10.167, 10.277, 8.764], [6.512, 0.808, 3.932], [8.314, 4.968, 4.724], [11.225, 0.44, 2.865]], "Si": [[0.686, 5.898, 4.478], [3.388, 4.537, 9.677], [10.617, 8.744, 0.687], [2.247, 3.677, 5.297], [8.001, 6.183, 1.335], [1.085, 7.802, 9.886], [0.508, 7.22, 7.194], [5.63, 10.782, 11.221], [3.936, 8.412, 11.061], [7.921, 8.625, 10.724], [8.768, 9.272, 5.187], [10.664, 4.865, 1.914], [3.091, 8.891, 6.881], [9.424, 2.086, 1.379], [7.694, 6.423, 4.237], [9.361, 9.029, 8.08], [0.279, 0.236, 1.267], [5.409, 0.038, 3.043], [4.418, 1.855, 10.144], [8.102, 1.024, 4.011], [0.66, 1.416, 5.961], [5.629, 5.107, 2.719], [0.108, 8.523, 3.579], [2.354, 0.39, 8.199], [2.449, 2.195, 1.081], [4.029, 2.636, 3.409]]}}, "structure_relaxed_by_dft": {"cubic_cell_side_angstrom": 11.271, "positions_angstrom": {"B": [[8.578, 2.697, 10.137], [0.199, 10.352, 8.995], [4.255, 8.942, 4.247], [10.346, 3.108, 7.075], [0.525, 10.993, 3.844], [4.246, 7.091, 8.818], [1.688, 4.535, 0.426], [1.384, 3.907, 7.911], [8.714, 3.731, 5.261], [4.148, 7.24, 2.408]], "O": [[0.778, 5.265, 1.137], [1.453, 3.18, 0.311], [1.11, 9.806, 3.489], [0.293, 10.022, 0.626], [10.262, 8.783, 4.695], [0.476, 0.064, 5.148], [1.134, 7.337, 3.909], [2.184, 4.155, 6.826], [0.039, 3.713, 7.851], [2.001, 4.981, 4.377], [11.082, 7.618, 10.882], [4.142, 1.018, 3.249], [9.443, 5.511, 1.035], [1.794, 0.733, 1.107], [3.979, 5.758, 8.796], [3.795, 9.234, 5.491], [7.871, 7.856, 5.007], [2.824, 5.071, 11.125], [8.434, 2.452, 4.739], [2.718, 2.932, 2.5], [8.298, 8.436, 9.158], [9.118, 9.22, 0.319], [0.227, 6.107, 6.02], [10.323, 7.875, 7.539], [8.412, 2.647, 0.165], [5.816, 11.173, 1.506], [6.728, 9.705, 10.811], [0.9, 0.247, 8.994], [0.996, 2.663, 4.982], [3.65, 3.014, 4.95], [5.69, 0.848, 10.293], [3.371, 1.186, 9.134], [6.15, 5.933, 4.019], [4.807, 7.653, 9.95], [8.599, 10.764, 4.452], [4.221, 8.068, 1.33], [2.96, 10.296, 7.696], [8.725, 2.771, 8.929], [1.061, 6.702, 8.648], [4.316, 5.888, 2.235], [8.598, 1.284, 2.442], [1.577, 8.286, 6.61], [3.955, 7.746, 3.662], [10.527, 1.772, 6.735], [2.029, 3.9, 9.097], [4.59, 3.413, 9.706], [5.284, 3.519, 2.98], [2.402, 7.911, 10.741], [4.168, 10.022, 10.963], [3.878, 1.964, 0.393], [6.792, 5.093, 1.565], [5.085, 9.831, 3.617], [10.663, 8.174, 2.185], [1.934, 1.312, 6.931], [7.556, 7.176, 0.13], [3.943, 7.855, 7.732], [10.287, 3.292, 1.983], [0.927, 9.217, 9.15], [8.604, 9.599, 6.736], [10.805, 5.351, 3.46], [10.423, 1.103, 0.526], [8.205, 6.893, 2.754], [9.429, 3.875, 6.415], [10.134, 10.279, 8.748], [6.523, 0.808, 3.929], [8.334, 4.948, 4.678], [11.203, 0.436, 2.851]], "Si": [[0.694, 5.904, 4.463], [3.402, 4.542, 9.67], [10.598, 8.73, 0.686], [2.229, 3.683, 5.301], [7.99, 6.168, 1.322], [1.061, 7.793, 9.871], [0.483, 7.224, 7.178], [5.601, 10.771, 11.227], [3.902, 8.414, 11.066], [7.894, 8.614, 10.718], [8.772, 9.265, 5.16], [10.659, 4.87, 1.907], [3.06, 8.904, 6.878], [9.43, 2.091, 1.34], [7.701, 6.405, 4.224], [9.325, 9.035, 8.062], [0.29, 0.227, 1.256], [5.407, 0.03, 3.064], [4.419, 1.857, 10.146], [8.116, 1.026, 3.976], [0.631, 1.431, 5.973], [5.628, 5.08, 2.72], [0.131, 8.524, 3.576], [2.328, 0.409, 8.217], [2.452, 2.188, 1.088], [4.017, 2.618, 3.428]]}}, "run_times": ["melt and quench on the learned potential PET-MAD-S 1.6, 6 runs (100 to 103 atoms): 3,117 to 4,830 s each on 4 vCPUs (AMD EPYC, Intel Xeon).", "r²SCAN+rVV10 relaxation in VASP, 6 runs (100 to 103 atoms): 241 to 648 s each on 16 vCPUs (AMD EPYC, Intel Xeon).", "r²SCAN response to a field in VASP, 4 runs (100 to 103 atoms): 569 to 1,687 s each on 16 vCPUs (AMD EPYC, Intel Xeon).", "r²SCAN response to a field in VASP (again, by damped steps, as the Born charges had missed their sum rule), 3 runs (100 to 103 atoms): 1,011 to 1,129 s each on 16 vCPUs (Intel Xeon).", "r²SCAN+rVV10 force constants in VASP, 4 runs (100 to 103 atoms): 409 to 739 s each on 16 vCPUs (AMD EPYC, Intel Xeon).", "r²SCAN+rVV10 elastic constants in VASP, 6 runs (100 to 103 atoms): 703 to 1,034 s each on 16 vCPUs (AMD EPYC, Intel Xeon).", "HSE06 levels in VASP, 4 runs (100 to 103 atoms): 112 to 147 s each on 16 vCPUs (AMD EPYC, Intel Xeon).", "r²SCAN optical spectrum in VASP, 4 runs (100 to 103 atoms): 348 to 717 s each on 16 vCPUs (AMD EPYC, Intel Xeon)."]}